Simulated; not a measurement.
{"what": "Modifying a surface, as before an etch: added Br, on bare Si(100), with buckled dimers (p(2×2))", "coverage": "16 Br atoms in the cell, which is 13.5 per nm², or 2 for each (1×1) cell of the unreconstructed face", "series": "The coverage changes, through 2, 4, 6, 8, 10, 12 and 16 in the cell.", "method": "Plane-wave PAW DFT in our DFT code, with a smooth cutoff centred on 570 eV, a Γ-centred 3×3 mesh, a dipole correction, and Gaussian smearing of 0.02 eV, extrapolated to zero. Slabs and gases were relaxed in r²SCAN+rVV10. RPBE, rev-vdW-DF2 and HSE06 are single points on the r²SCAN+rVV10 structures and lattice, and of those only rev-vdW-DF2 has dispersion. The cell keeps the untreated lattice, so a modified layer can be strained. Energies have no zero-point, thermal or spin–orbit terms, and none is a barrier. Each slab's energy had a search for lower electronic states, spin-polarised ones included (a lighter one in HSE06). Each gas is the lowest of a few shapes, in each functional's own lowest spin, which needn't be the measured ground state.", "starting_surface": "H₁₆Si₅₆, over 118.2 Å². The slab was cut from the bulk crystal, with 7 atomic layers and an H-capped back. The lowest 2 layers and their H are held. The p(2×2) buckling stands in for the real face's closely related c(4×2).", "search": "Basin hopping with short anneals, on the learned potentials PET-MAD-XS and PET-MAD-S (1.6), which have no spin, tried 15,684 structures, with the added atoms on the surface, in its bonds and beneath it. From the lowest, 200 more were tried on another learned potential. The lowest structures on like materials and with other added elements were also tried here, first on a learned potential. The surface's own atoms could move, but none was added or lost. A structure didn't count if a molecule had come off, if two like added atoms had bonded, if one lay among the held atoms, or if it stood over 6 Å above the starting top. DFT calculated 20 of them and relaxed 3, with PET-MAD-S choosing the optimiser's steps. The lowest in this cell needn't be the real surface's form, nor one that it can reach.", "known_errors": "This kind's check against measurements passed for structures, and missed for energies and levels. In r²SCAN+rVV10, 25 bond lengths of adatoms on metals, Si and Ge were off by a mean 1.3% (0.03 Å), and the commonest site was right in all 30 layers, though for I on Ni(100) the lowest structure was a rebuilt one, and not the measured overlayer. It overbound H, O, Cl and I on metals by a mean 12% of the bond to the free atom (0.41 eV in 14 cases, against a mark of 8%), and by 28% in the four with a halogen. On those 14, rev-vdW-DF2 erred by 12% and RPBE by 5%. They take the lowest calculated coverage, which can be below the measured one. In r²SCAN+rVV10, eight changes of a work function, ionisation energy or electron affinity were off by a mean 38% (0.51 eV, against a mark of 25%), and 11 of 12 measured signs were right. The largest error was 87% (2.6 eV), for O on diamond, where the search found a rebuilt layer that the real surface needn't have. No binding energy was checked on a semiconductor. Against nine measured enthalpies of reactions among main-group gases, the bare electronic energies were off by a mean 2% (0.16 eV) in r²SCAN+rVV10, 8% in RPBE, 5% in rev-vdW-DF2 and 2% in HSE06. Against four of tungsten's fluorides, which also lack spin–orbit coupling, r²SCAN+rVV10 overbound by a mean 7% (0.9 eV). Removal energies haven't been checked against measurements, and aren't etch rates. They can jump by several eV between coverages, with how well the hole heals. Of about 1,600 whose remaining atoms another calculation also reached, a fifth were over 10% lower with the rest in its lowest known form. RPBE's removal energies can be far below the others'. In one test each on Si, TiN and HfO₂, relaxing the slabs in RPBE at its own volume raised them by 1, 5 and 19% (up to 0.65 eV), which closed under a fifth of that difference. A second search, twice as hard and from another seed, ended over 0.05 eV a cell above or below the first in 3 of 78 plain overlayers, and in 33 of 76 rebuilt layers. Those 33 differed by a median 3% of the mean reaction energy (0.04 eV), and four by over 10%. On the same structures and one k-point, VASP differed from our DFT code by a mean 0.7% in both 173 reaction energies (0.01 eV) and 100 removal energies (0.03 eV). Lower structures can still have been missed. A rebuilt layer's shift of levels depends on the structure that its search ended in, which all the methods share. In 76 such layers a second search moved it by a mean 22% (0.24 eV) in r²SCAN+rVV10, and by up to 2 eV, with a change of sign. It moved 78 plain overlayers' shifts by a mean 4%, and seven of those by 0.05 to 0.5 eV.", "lowest_structure_in_r²SCAN+rVV10": "Back bonds broken in the cell: 9. Added atoms that lie beneath a neighbour: 0. Atoms other than H, N, O, S and halogens that lie over 1.2 Å from the starting places that they best match: 3 Si (up to 5.2 Å; 3 lifted by over 1.5 Å, and at most 3.8). New bonds among the surface's own atoms: 5 Si–Si.", "reaction_energies_eV (negative is downhill)": [{"reaction": "1/2 Br₂(g) → Br(surface)", "mean_from_the_starting_surface": {"r²SCAN+rVV10": -1.76, "RPBE": -1.21, "rev-vdW-DF2": -1.59, "HSE06": -1.51}, "methods_on_its_sign": "they agree", "mean_from_12_to_16_in_the_cell": {"r²SCAN+rVV10": -1.25, "RPBE": -0.76, "rev-vdW-DF2": -1.11, "HSE06": -0.99}}, {"reaction": "Br(g) → Br(surface)", "mean_from_the_starting_surface": {"r²SCAN+rVV10": -2.93, "RPBE": -2.33, "rev-vdW-DF2": -2.83, "HSE06": -2.64}, "methods_on_its_sign": "they agree"}, {"reaction": "HBr(g) → Br(surface) + 1/2 H₂(g)", "mean_from_the_starting_surface": {"r²SCAN+rVV10": -1.23, "RPBE": -0.73, "rev-vdW-DF2": -1.15, "HSE06": -0.96}, "methods_on_its_sign": "they agree"}], "taking_off_an_atom": {"about": "The energy to take one atom of the surface into the gas, alone or with ligands from within 5 Å. PET-MAD-S ranked up to 12 unlike atoms that have enough within that reach, mostly with only their own and the nearest others, and DFT relaxed what the easiest of those left behind. That had no further search, so each value is an upper bound on its reaction's energy in this cell. A lone atom was taken from a modified site. Bonds and moves are net changes, since a like atom can drop into the hole. Only these products were tried.", "from_this_surface": [{"leaves_as": "SiBr₃(g)", "its_unpaired_electrons_in_r²SCAN+rVV10": 1, "energy_eV": {"r²SCAN+rVV10": 2.48, "RPBE": 0.8, "rev-vdW-DF2": 2.38, "HSE06": 1.67}, "methods_on_the_sign": "they agree", "bonds_cut": {"Si–Si": 1}, "its_ligands": "It had 3 of its 3 ligands already.", "atoms_tried": 4, "largest_move_of_the_rest_Å": 0.68}, {"leaves_as": "SiBr₂(g)", "its_unpaired_electrons_in_r²SCAN+rVV10": 0, "energy_eV": {"r²SCAN+rVV10": 1.76, "RPBE": 0.35, "rev-vdW-DF2": 1.47, "HSE06": 1.03}, "methods_on_the_sign": "they agree", "bonds_cut": {"Si–Si": 1, "Si–Br": 1}, "net_bonds_gained_by_the_rest": {"Si–Br": 1}, "its_ligands": "It had 2 of its 2 ligands already.", "atoms_tried": 4, "largest_move_of_the_rest_Å": 2.35}, {"leaves_as": "SiBr₄(g)", "its_unpaired_electrons_in_r²SCAN+rVV10": 0, "energy_eV": {"r²SCAN+rVV10": 1.32, "RPBE": -0.49, "rev-vdW-DF2": 1.16, "HSE06": 0.39}, "methods_on_the_sign": "they disagree, though the two with dispersion agree", "bonds_cut": {"Si–Si": 1, "Si–Br": 1}, "net_bonds_gained_by_the_rest": {"Si–Br": 1}, "its_ligands": "It had 3 of its 4 ligands, and took 1 from other atoms.", "atoms_tried": 4, "largest_move_of_the_rest_Å": 1.84}], "from_the_starting_surface": [{"leaves_as": "Si(g)", "its_unpaired_electrons_in_r²SCAN+rVV10": 2, "energy_eV": {"r²SCAN+rVV10": 6.2, "RPBE": 5.56, "rev-vdW-DF2": 5.83, "HSE06": 6.2}, "methods_on_the_sign": "they agree", "bonds_cut": {"Si–Si": 3}, "atoms_tried": 4, "largest_move_of_the_rest_Å": 0.83}]}, "the_modified_layer": {"about": "All in r²SCAN+rVV10, as means over each group. For the surface's own atoms, two numbers are the values before and after the modification. Bonds are judged by distance. A back bond joins two of the starting surface's atoms, other than H and terminal groups, and counts as broken once it's 25% longer or another atom has gone into it. ICOHP (more negative for a stronger covalent bond, and not a bond energy) and the bond order ICOBI come from our DFT code's own, still provisional projection, and compare only between bonds of the same elements. Bader's charges are left out where their basins are in doubt. Löwdin's depend on the projection, and show only trends.", "added_atoms": [{"atoms": "16 Br, bonded to 1 Si", "height_over_those_Å": 1.11, "Bader_charge_e": -0.67, "Löwdin_charge_e": -0.14, "Br–Si": {"length_Å": 2.225, "ICOHP_eV": -6.26, "ICOBI": 0.9}}], "lowest_and_highest_added_atom_over_the_starting_top_Å": [0.33, 5.85], "mean_distance_to_the_nearest_like_added_atom_Å": {"Br": 3.46}, "the_surface's_atoms": [{"atoms": "4 Si, bonded to 1 Br of the added atoms", "rise_Å": 0.15, "Bader_charge_e": [-0.17, 0.55], "change_of_Löwdin_charge_e": 0.12, "back_bonds_an_atom": {"before": 3.5, "kept": 2.2, "broken": 1.2, "new": {"Si": 0.8}}, "kept_back_bonds": {"to": "Si", "length_Å": [2.355, 2.355], "ICOHP_eV": [-5.46, -5.46], "ICOBI": [0.936, 0.895]}}, {"atoms": "2 Si, bonded to 2 Br of the added atoms", "rise_Å": -0.21, "Bader_charge_e": [0.32, 1.09], "change_of_Löwdin_charge_e": 0.62, "back_bonds_an_atom": {"before": 3.0, "kept": 2.0, "broken": 1.0}, "kept_back_bonds": {"to": "Si", "length_Å": [2.385, 2.345], "ICOHP_eV": [-5.22, -5.53], "ICOBI": [0.904, 0.886]}}, {"atoms": "1 lifted Si, bonded to 2 Br of the added atoms", "rise_Å": 3.12, "Bader_charge_e": [-0.35, 1.34], "change_of_Löwdin_charge_e": 0.21, "back_bonds_an_atom": {"before": 3.0, "kept": 0.0, "broken": 3.0, "new": {"Si": 2.0}}}, {"atoms": "2 lifted Si, bonded to 3 Br of the added atoms", "rise_Å": 3.62, "Bader_charge_e": [-0.02, 1.97], "change_of_Löwdin_charge_e": 0.63, "back_bonds_an_atom": {"before": 3.0, "kept": 0.0, "broken": 3.0, "new": {"Si": 1.0}}}], "broken_back_bonds_in_the_cell": 9}, "levels_eV": {"about": "The edges are the highest filled and lowest empty levels on the mesh, from the vacuum over the top face. The whole slab's are often states of its untreated back. They are a thin slab's, which may be surface states, and aren't the bulk's ionisation energy or electron affinity.", "edges": {"r²SCAN+rVV10": {"before": {"whole_slab": [-5.34, -4.99]}, "after": {"whole_slab": [-6.15, -4.62]}}, "HSE06": {"before": {"whole_slab": [-5.5, -4.79]}, "after": {"whole_slab": [-6.47, -4.5]}}}, "rise_of_the_vacuum_level_over_the_held_atoms'_potential": {"r²SCAN+rVV10": 0.55, "RPBE": 0.53, "rev-vdW-DF2": 0.57, "HSE06": 0.64}}, "other_structures": {"others_that_r²SCAN+rVV10_relaxed_to_within_0.01_to_0.2_eV_a_cell": 0}, "structure": {"about": "Relaxed in r²SCAN+rVV10, in Cartesian Å, and without its 48 deepest atoms.", "cell": [[10.872, 0.0, 0.0], [0.0, 10.872, 0.0], [0.0, 0.0, 29.0]], "added": ["Br 4.29 3.87 17.07", "Br 8.95 10.07 15.02", "Br 7.08 3.65 14.91", "Br 4.54 1.08 14.91", "Br 1.46 9.24 14.64", "Br 9.79 6.69 14.64", "Br 4.15 6.58 14.47", "Br 1.58 4.00 14.47", "Br 7.03 7.51 12.54", "Br 0.64 1.11 12.54", "Br 7.34 0.81 12.46", "Br 9.64 4.13 12.07", "Br 4.02 9.39 12.07", "Br 1.43 6.72 12.05", "Br 3.86 1.80 11.56", "Br 6.36 4.30 11.55"], "others": ["Si 4.91 3.26 15.04", "Si 10.31 8.72 13.91", "Si 3.55 4.61 13.61", "Si 10.13 8.90 11.48", "Si 2.94 5.22 11.31", "Si 5.55 8.18 11.01", "Si 10.84 2.60 11.01", "Si 8.47 10.56 10.91", "Si 1.52 3.96 9.86", "Si 4.19 6.64 9.85", "Si 9.96 7.36 9.65", "Si 0.79 9.07 9.65", "Si 6.86 9.50 9.60", "Si 9.52 1.29 9.60", "Si 4.58 1.88 9.44", "Si 6.27 3.58 9.44", "Si 0.08 5.44 8.59", "Si 2.71 8.07 8.59", "Si 5.48 0.02 8.35", "Si 8.14 2.68 8.35", "Si 0.01 10.82 8.28", "Si 8.21 8.14 8.28", "Si 2.76 2.75 8.27", "Si 5.40 5.40 8.27"]}, "second_code": {"method": "r²SCAN+rVV10 single points on the same structures, in our DFT code and in VASP (600 eV), in eV. Both use one k-point, so they compare the codes and aren't converged values.", "1/2 Br₂(g) → Br(surface)": {"our DFT code": -1.75, "VASP": -1.76}, "taking off SiBr₄(g)": {"our DFT code": 1.37, "VASP": 1.36}}, "run_times": ["r²SCAN+rVV10 relaxation of the starting surface in our DFT code, with other functionals' single points (72 atoms): 426 s on 16 vCPUs (AMD EPYC).", "r²SCAN+rVV10 relaxations of a gas in our DFT code, with other functionals' single points, 8 runs (1 to 5 atoms): 29 to 625 s each on 8 vCPUs (AMD EPYC, Intel Xeon).", "r²SCAN+rVV10 relaxations with the treatment undone, in our DFT code (72 atoms): 198 s on 16 vCPUs (AMD EPYC 9755).", "r²SCAN+rVV10 relaxations of the surfaces that products leave behind, in our DFT code, with other functionals' single points, 2 runs (71 to 84 atoms): 1,084 to 1,625 s each on 16 vCPUs (AMD EPYC).", "HSE06 single points in our DFT code, from r²SCAN+rVV10's states, 2 runs (71 to 88 atoms): 52 to 77 s each on one H200.", "basin hopping on the learned potentials PET-MAD-XS and PET-MAD-S (1.6), 2 runs (88 atoms): 1,411 to 1,933 s each on 16 vCPUs (AMD EPYC, Intel Xeon).", "relaxations with a learned potential, and not DFT, 4 runs (88 atoms): 1 to 25 s each on one shared H100.", "r²SCAN+rVV10 relaxations of a coverage's candidates in our DFT code, with other functionals' single points (88 atoms): 1,389 s on 16 vCPUs (Intel Xeon).", "a look for atoms to remove, on the learned potential PET-MAD-S (1.6): 81 s on 16 vCPUs (Intel Xeon).", "single point with r²SCAN+rVV10 in our DFT code, 3 runs (72 to 88 atoms): 35 to 63 s each on 16 vCPUs (AMD EPYC)."]}